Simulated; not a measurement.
{"formula": "Ta2Ru3Si2", "space_group": "R3m", "property": "orbital make-up of the electronic states", "method": {"name": "r²SCAN, with Löwdin's projections of the states", "program": "our DFT code", "known_error": "In our tests on 61 crystals, our DFT code and VASP agreed within 0.05 eV on a centre and 1 point on a share nine times in ten, but another choice of orbitals often changes a share by 10 to 60% of itself, and typically moves a centre by 0.1 eV, or by 0.3 for an early metal's d and 0.7 for a metal's p."}, "notes": ["Our DFT code projects the states on free atoms' orbitals, made orthogonal by Löwdin's method, and our own script averages over energy, so counts and shares are approximate.", "A shell's centre is the mean energy of the middle 80% of its filled states, over all its element's atoms, and its marks are the means around their 10% and 90% points. Its count includes its share of the bonds, so a formally empty shell has one too.", "Energies are from the valence-band top, and states are counted down to −12 eV, or −17 for Ta 5d and Si 3p. A shell may have gaps between its marks, so its centre is a mean and needn't be a level. Weight in a distant band can pull a mark far out, and the centre too.", "The shares of the highest filled and the lowest empty state are means over any states that are degenerate with them. Those within 0.3 eV can differ, since a flatter band nearby can outweigh that state.", "The rest of the states lies in shells that aren't named, such as most elements' outer s, or in no orbital, as between the atoms. Most metals' empty p shells aren't projected on, so their neighbours' counts and shares take in part of that weight.", "These states are calculated without spin–orbit coupling, which would split Ta 5d.", "The remaining notes are on the crystal's structure and ground state.", "In an intermetallic compound, boride, carbide or silicide of a transition metal, the gap in r²SCAN can be too wide as well as too narrow."], "values": {"filled_shells": {"Ta 5d": {"electrons_per_atom": 3.8, "centre_eV": -3.02, "lower_mark_eV": -6.1, "upper_mark_eV": -0.8}, "Ru 4d": {"electrons_per_atom": 7.4, "centre_eV": -2.96, "lower_mark_eV": -5.3, "upper_mark_eV": -1.0}, "Si 3p": {"electrons_per_atom": 2.8, "centre_eV": -3.89, "lower_mark_eV": -6.1, "upper_mark_eV": -0.9}}, "shares_within_0.3_eV_of_the_valence_band_top_percent": {"Ta 5d": 44, "Ru 4d": 39, "Si 3p": 8, "the rest": 9}, "shares_within_0.3_eV_of_the_conduction_band_bottom_percent": {"Ta 5d": 86, "Ru 4d": 6, "Si 3p": 4, "the rest": 5}, "shares_of_the_highest_filled_state_percent": {"Ta 5d": 52, "Ru 4d": 37, "Si 3p": 3, "the rest": 8}, "shares_of_the_lowest_empty_state_percent": {"Ta 5d": 92, "Ru 4d": 4, "the rest": 4}}, "structure": {"cell": {"a": 4.236, "c": 20.674}, "sites": [["Ta", "3a", 0, 0, 0], ["Ta", "3a", 0, 0, 0.4897], ["Ru", "3a", 0, 0, 0.1219], ["Ru", "3a", 0, 0, 0.619], ["Ru", "3a", 0, 0, 0.8715], ["Si", "3a", 0, 0, 0.2512], ["Si", "3a", 0, 0, 0.7413]], "relaxed_in": "r²SCAN", "starting_structure": "a calculated one from the Open Quantum Materials Database"}, "ground_state": {"method": "r²SCAN", "program": "our DFT code", "energy_above_hull_meV_per_atom": 28, "magnetic_order": "none"}, "run_times": {"this_property": ["Our DFT code, r²SCAN single point with density of states (7 atoms, 8×8×8 k-mesh, 15×15×15 k-mesh for the density of states): 27 s on 16 vCPUs (AMD EPYC)."]}}